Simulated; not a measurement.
{"formula": "MgAl4S7", "space_group": "Pmn2_1", "property": "spin–orbit splittings at the band edges", "method": {"name": "r²SCAN with spin–orbit coupling", "program": "dft", "known_error": "In our tests on 11 semiconductors with no atom heavier than tellurium, r²SCAN's split-off energies were typically 5% under the measured ones (in Carrier and Wei, arXiv:cond-mat/0403409), while its gaps are usually too narrow, and its spin splittings have had only one test against measurement (Sakano et al., arXiv:1205.3005)."}, "notes": ["The bands, and so the gap, were made self-consistent with spin–orbit coupling, with no atom moved.", "Coordinates of k are in the reciprocal axes of the conventional cell.", "The remaining notes are on the crystal's structure and ground state.", "The gap in r²SCAN is typically 20 to 30% too narrow, by our tests."], "values": {"r²SCAN_gap_without_the_coupling_eV": 3.58, "r²SCAN_gap_with_the_coupling_eV": 3.58, "valence_top_at": "near k = (0.17, 0.25, 0)", "conduction_bottom_at": "Γ", "valence_spin_splitting_meV": 2, "conduction_spin_splitting_meV": 0, "conduction_spin_splitting_coefficient_α_eV_Å": "under 0.05"}, "structure": {"cell": {"a": 15.02, "b": 6.208, "c": 6.127}, "sites": [["Mg", "2a", 0, 0.0545, 0], ["Al", "4b", 0.1195, 0.6416, 0.1253], ["Al", "4b", 0.2465, 0.8507, 0.637], ["S", "2a", 0, 0.7845, 0.2869], ["S", "4b", 0.1146, 0.7602, 0.7809], ["S", "4b", 0.1187, 0.2899, 0.2061], ["S", "4b", 0.2436, 0.8026, 0.2633]], "relaxed_in": "r²SCAN", "starting_structure": "a guess, made by putting other elements into another crystal's structure, and relaxing or resizing it with learned potentials"}, "ground_state": {"method": "r²SCAN", "program": "dft", "energy_above_hull_meV_per_atom": 83, "magnetic_order": "none"}, "notes_on_the_results": {"notes": ["Without the coupling, neither edge is a threefold level that lies clear of the other bands, so no split-off energy is given.", "Spins at the valence edge: the band's two branches lie 2.4 meV apart. The edge is a valley away from the k-points at which time reversal makes them meet, so it has no linear coefficient.", "Spins at the conduction edge: the band's two branches lie within 1 meV of each other. Near Γ they have no splitting that is linear in k, or one with a coefficient under 0.05 eV Å. The fit gives about 0.016, which is too small to be resolved here."]}, "run_times": {"this_property": ["r²SCAN+SOC single point with band energies (24 atoms, 18 k-points, with a search for the band edges over many further k-points): 2.1 min on 16 vCPUs (AMD EPYC)."]}}